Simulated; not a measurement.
{"formula": "BaSbBr", "space_group": "P2_1/m", "property": "phonon spectrum", "method": {"name": "harmonic phonons by finite displacements in r²SCAN+rVV10", "program": "The DFT code for the forces and phonopy 4.13 for the interpolation, with our own scripts for the force constants and sums", "known_error": "In our tests on crystals that r²SCAN makes metals without moments, the entropy at 298 K was typically 2% from the measured one and at worst 13% too low (13 crystals), the highest optical frequency at Γ, without any longitudinal shift, typically 4% and at worst 14% (14), and the zone's boundary wasn't tested."}, "notes": ["The force constants are from frozen waves at 8 distinct wavevectors, on a superlattice that is at least 8 Å across.", "The electrons are smeared by 0.15 eV, which weakens any anomaly that comes from the Fermi surface.", "On a superlattice under 10 Å across the displacements may be off by 5% or more, since it has few of the long waves on which they rest.", "The sums over the modes are given whether or not the crystal survives to each temperature, and leave out anharmonicity, thermal expansion and the electrons' part.", "The k-points can move a metal's low modes far: in our tests a denser mesh raised one by half in one metal, and made a large imaginary one real in another.", "An instability that the Fermi surface causes between the calculated wavevectors could be missed, as could a weak one to a uniform strain.", "The Debye temperature is that of a Debye spectrum with the same mean frequency, and can lie far from the usual one, which rests on the sound waves.", "The dispersion's lines are in the reciprocal axes of the conventional cell, and run from Γ up to the wave that doubles the primitive cell. A point with * is interpolated, which is least sure for the lowest branches, and can make a real mode imaginary. On a superlattice under 10 Å across, a low mode with * can be off by half or more, as one was in our test of HfVGe.", "Wavevectors q are in the reciprocal axes of the conventional cell.", "The values leave out spin–orbit coupling.", "The remaining notes are on the crystal's structure and ground state.", "The ground state's two gaps alone don't show whether spin–orbit coupling has inverted the bands."], "caution": "Some of these results are doubtful; see the notes after them.", "structure": {"cell": {"a": 4.576, "b": 4.437, "c": 9.991, "beta": 91.29}, "sites": [["Ba", "2e", 0.2369, 0.25, 0.2785], ["Sb", "2e", 0.7094, 0.25, 0.004], ["Br", "2e", 0.2563, 0.25, 0.6182]], "relaxed_in": "r²SCAN+rVV10", "starting_structure": "a calculated one from the Alexandria database"}, "values": {"has_imaginary_modes": false, "highest_frequency_cm-1": 159, "optical_frequencies_at_gamma_cm-1": [51, 53, 58, 61, 88, 96, 100, 105, 107, 108, 114, 115, 118, 124, 146], "frequencies_at_zone_boundary_cm-1": {"q = (0, 0, 1/2)": [24, 25, 36, 37, 48, 65, 68, 68, 88, 99, 101, 108, 112, 114, 116, 134, 141, 146], "q = (1/2, 0, 1/2)": [52, 58, 65, 74, 75, 83, 83, 83, 93, 94, 107, 109, 110, 113, 120, 123, 147, 159], "q = (1/2, 0, 0)": [54, 58, 74, 74, 77, 82, 83, 85, 93, 93, 96, 96, 114, 115, 123, 126, 147, 159], "q = (0, 1/2, 1/2)": [59, 59, 71, 71, 83, 83, 90, 90, 95, 95, 108, 108, 111, 111, 120, 120, 145, 145], "q = (1/2, 1/2, 0)": [60, 60, 71, 71, 76, 76, 82, 82, 88, 88, 99, 99, 114, 114, 118, 118, 128, 128], "q = (0, 1/2, 0)": [62, 62, 72, 72, 83, 83, 91, 91, 95, 95, 98, 98, 115, 115, 122, 122, 145, 145], "q = (1/2, 1/2, 1/2)": [65, 65, 69, 69, 74, 74, 75, 75, 94, 94, 101, 101, 111, 111, 120, 120, 127, 127]}, "dispersion_cm-1": {"(ζ, 0, 0)": {"ζ = 0": [0, 0, 0, 51, 53, 59, 61, 88, 96, 100, 105, 107, 108, 114, 115, 118, 124, 146], "ζ = 1/8*": [16, 20, 30, 53, 58, 61, 66, 88, 97, 98, 105, 109, 112, 113, 116, 117, 124, 148], "ζ = 1/4*": [32, 38, 56, 60, 66, 68, 76, 88, 94, 102, 103, 107, 111, 112, 119, 124, 130, 153], "ζ = 3/8*": [46, 52, 69, 69, 78, 78, 83, 85, 87, 96, 100, 104, 112, 113, 122, 125, 142, 158], "ζ = 1/2": [54, 58, 74, 74, 77, 82, 83, 85, 93, 93, 96, 96, 114, 115, 123, 126, 147, 159]}, "(0, ζ, 0)": {"ζ = 0": [0, 0, 0, 51, 53, 59, 61, 88, 96, 100, 105, 107, 108, 114, 115, 118, 124, 146], "ζ = 1/8*": [14, 21, 35, 55, 59, 64, 66, 88, 96, 98, 107, 110, 111, 112, 116, 117, 124, 145], "ζ = 1/4*": [30, 41, 62, 64, 69, 74, 78, 88, 94, 101, 104, 108, 110, 112, 118, 122, 130, 144], "ζ = 3/8*": [47, 59, 69, 78, 80, 81, 85, 87, 92, 98, 102, 105, 112, 113, 121, 123, 141, 144], "ζ = 1/2": [62, 62, 72, 72, 83, 83, 91, 91, 95, 95, 98, 98, 115, 115, 122, 122, 145, 145]}, "(0, 0, ζ)": {"ζ = 0": [0, 0, 0, 51, 53, 59, 61, 88, 96, 100, 105, 107, 108, 114, 115, 118, 124, 146], "ζ = 1/8*": [7, 8, 16, 48, 50, 60, 63, 88, 91, 100, 104, 108, 108, 115, 115, 120, 128, 146], "ζ = 1/4*": [15, 15, 30, 44, 45, 62, 65, 81, 88, 100, 102, 108, 109, 115, 115, 126, 135, 146], "ζ = 3/8*": [21, 22, 39, 40, 43, 64, 67, 73, 88, 99, 102, 108, 111, 114, 116, 131, 140, 146], "ζ = 1/2": [24, 25, 36, 37, 48, 65, 68, 68, 88, 99, 101, 108, 112, 114, 116, 134, 141, 146]}}, "density_of_states": {"bin_width_cm-1": 10, "percent_of_modes": [0, 0, 1, 2, 3, 6, 9, 10, 14, 11, 10, 17, 6, 5, 4, 1]}, "mean_frequency_cm-1": 93, "mean_frequency_by_element_cm-1": {"Ba": 89, "Sb": 98, "Br": 93}, "debye_temperature_of_the_mean_frequency_K": 179, "widest_gap_cm-1": 0, "zero_point_energy_meV_per_atom": 17.4, "vibrational_free_energy_meV_per_atom": {"50 K": 16, "100 K": 8, "200 K": -22, "298 K": -65, "600 K": -240, "1000 K": -533}, "vibrational_entropy_J_per_K_mol_atoms": {"50 K": 8.2, "100 K": 20.8, "200 K": 36.7, "298 K": 46.4, "600 K": 63.7, "1000 K": 76.4}, "isochoric_heat_capacity_J_per_K_mol_atoms": {"50 K": 14.2, "100 K": 21.3, "200 K": 24.0, "298 K": 24.5, "600 K": 24.8, "1000 K": 24.9}, "isochoric_specific_heat_at_298_K_J_per_g_K": 0.217, "mean_on_site_force_constant_N_per_m": {"Ba": 70, "Sb": 78, "Br": 43}, "rms_displacement_along_one_axis_at_298_K_Å": {"Ba": 0.104, "Sb": 0.105, "Br": 0.12}, "rms_displacement_along_one_axis_at_0_K_Å": {"Ba": 0.04, "Sb": 0.041, "Br": 0.05}, "rms_displacement_by_axis_at_298_K_Å": {"Ba": {"a": 0.104, "b": 0.101, "c": 0.106}, "Sb": {"a": 0.106, "b": 0.101, "c": 0.109}, "Br": {"a": 0.119, "b": 0.117, "c": 0.123}}}, "ground_state": {"method": "r²SCAN+rVV10", "program": "dft", "energy_above_hull_meV_per_atom": 0, "magnetic_order": "none"}, "notes_on_the_results": {"notes": ["The zone's boundary is listed only where a wave doubles the cell. The softest mode there has 53% of its kinetic energy on Sb, 35% on Ba and 11% on Br, and moves the atoms mostly along b. Sb moves furthest.", "The spectrum has no gap wider than 6 cm⁻¹.", "It's calculated as a metal, without LO–TO splitting, so if the real crystal has a gap, the top of each band of modes may be too low.", "The remaining notes are on the crystal's structure and ground state.", "The ground state's bands, in r²SCAN+rVV10, touch or overlap only slightly, and that functional can close a real gap."]}, "run_times": {"this_property": ["r²SCAN+rVV10 single point, 51 runs: from 8 s (6 atoms, 480 k-points) to 2.0 min (12 atoms, 240 k-points) on 16 vCPUs, summing to 29 min.", "phonopy, phonon spectrum and thermal properties from given force constants (6 atoms): 2 s on 4 vCPUs (Intel Xeon).", "phonopy, phonon density of states from given force constants (6 atoms): 3 s on 4 vCPUs (Intel Xeon).", "phonopy, phonon dispersion from given force constants (6 atoms): 2 s on 4 vCPUs (Intel Xeon).", "Together these used 7.8 vCPU-hours."]}}